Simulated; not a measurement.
{"formula": "AgScUSe4", "space_group": "Imma", "property": "band gap", "method": {"name": "HSE06, without phonons or spin–orbit coupling", "program": "dft", "known_error": "We have no test on such magnets, and in our tests on four magnetic dioxides of actinides HSE06 missed the measured gap by 0.3 eV on average."}, "notes": ["Whether the gap is direct is judged in the zone of the magnetic cell, which is twice as large as the crystal's primitive cell and folds its bands.", "HSE06 with spin–orbit coupling isn't set up here for magnets.", "Spin–orbit coupling, which is left out, splits a partly filled f shell, and may change this gap markedly.", "The remaining notes are on the crystal's structure and ground state.", "A partly filled 5f shell has several states in r²SCAN, and a calculation can end in one that is up to 0.1 eV per atom above the lowest, with another gap and another ranking of the magnetic orders.", "The ground state's moments on uranium are the spins alone, without the orbital moments that spin–orbit coupling brings. The real moments on uranium, and their order, may be quite different, or they may vanish.", "r²SCAN puts the filled 5f levels of uranium too high and the empty ones too low, so the real gap may be much wider than r²SCAN's.", "r²SCAN+rVV10 can choose the wrong magnetic order, or give one to a crystal that really has none."], "values": {"band_gap_eV": 1.75, "gap_type": "direct", "least_direct_gap_eV": 1.75, "band_gap_with_spin_orbit_eV": null}, "structure": {"cell": {"a": 7.886, "b": 8.46, "c": 11.2}, "sites": [["Ag", "4e", 0, 0.25, 0.6478], ["Sc", "4c", 0.25, 0.25, 0.25], ["U", "4a", 0, 0, 0], ["Se", "8h", 0, 0.03, 0.2508], ["Se", "8i", 0.2415, 0.25, 0.0079]], "relaxed_in": "r²SCAN+rVV10", "starting_structure": "a calculated one from the Alexandria database"}, "ground_state": {"method": "r²SCAN+rVV10", "program": "dft", "energy_above_hull_meV_per_atom": 17, "band_gap_eV": 0.51, "band_gap_with_spin_orbit_eV": 0.0, "magnetic_order": "antiferromagnetic"}, "run_times": {"this_property": ["HSE06 single point with band energies, 2 runs (28 atoms, 15 k-points, bands at 6 k-points, spin-polarised): 41 to 86 min each on 32 vCPUs (Intel Xeon).", "PBEsol+U single point, 2 runs (28 atoms, 4 k-points, spin-polarised): 27 s to 11 min each on 4 vCPUs (Intel Xeon).", "PBEsol+U search for the lowest filling of the orbitals (28 atoms, 4 k-points, spin-polarised, light settings): 3.4 min on 16 vCPUs (Intel Xeon).", "Together these used 69 vCPU-hours."]}}